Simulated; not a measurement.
{"formula": "Mg2PtSi", "space_group": "P6_3/mmc", "property": "surface energy and work function", "of": {"face": "(0 0 0 1)", "termination": "Mg, with PtSi at 1.41 Å beneath it as cut"}, "method": {"name": "r²SCAN on a slab", "program": "dft", "known_error": "In our r²SCAN tests, work functions were 0.2 eV too low on average and up to 0.7 (37 faces of 16 crystals), and five elements' mean surface energies within 21% of measurement; compounds' are untested."}, "notes": ["Those differ slightly, which adds to the error of any difference between the runs, and can by itself fail a check.", "The surface stress is rough: in our test on one face of a metal, it went from 0.8 to 1.9 N/m with the mesh and the thickness.", "The cut breaks 19.0 Mg–Mg (2.86 Å) and 12.6 Mg–Pt (2.85 Å) bonds per nm², for the two new faces together.", "The slab is bare and stoichiometric. A learned potential (PET-OMat) chose its cut and starting positions, from which r²SCAN relaxed it. A reconstruction may have been missed, and no other thickness was tried.", "The values leave out spin–orbit coupling."], "caution": "Some of these results are doubtful; see the notes after them.", "structure": {"cell": {"a": 4.274, "c": 8.521}, "sites": [["Mg", "4f", "1/3", "2/3", 0.5848], ["Pt", "2c", "1/3", "2/3", 0.25], ["Si", "2b", 0, 0, 0.25]], "relaxed_in": "r²SCAN", "starting_structure": "a measured one from the Crystallography Open Database", "slab": {"atoms": 16, "thickness_A": 17.0, "surface_cell": {"a": 4.27, "b": 4.27, "gamma": 120.0}}}, "values": {"surface_energy_J_per_m2": 0.9, "work_function_eV": 2.08, "tensile_surface_stress_averaged_over_directions_N_per_m": 1.3, "outer_atoms_move_out_from_slab_middle_A": {"Mg": -0.09}}, "ground_state": {"method": "r²SCAN", "program": "dft", "energy_above_hull_meV_per_atom": 0, "magnetic_order": "none"}, "notes_on_the_results": {"notes": ["The final run, on a finer mesh than the relaxation's, leaves forces of up to 0.11 eV/Å, so the moves are rough."]}, "run_times": {"this_property": ["The learned potential PET-OMat, first guess at the structure, which DFT may not use (8 atoms): 8 s on 4 vCPUs (Intel Xeon).", "The learned potential PET-OMat, screening and relaxations of candidate slabs, 3 runs (at most 112 atoms): from 52 s (1 face) to 7.5 min (13 faces) on 16 vCPUs (AMD EPYC), summing to 9.3 min.", "r²SCAN relaxation in a fixed cell, 4 runs (cell with vacuum, 5 steps): from 10 s (16 atoms, 81 k-points) to 43 s (32 atoms, 36 k-points) on 16 vCPUs (AMD EPYC), summing to 1.9 min.", "r²SCAN single point (16 atoms, 169 k-points, cell with vacuum): 23 s on 4 vCPUs (AMD EPYC).", "r²SCAN single point, 3 runs (8 atoms): from 14 s (1,352 k-points) to 77 s (1,560 k-points) on 4 vCPUs (AMD EPYC), summing to 2.3 min.", "r²SCAN single point, 3 runs (cell with vacuum): from 26 s (24 atoms, 91 k-points) to 48 s (32 atoms, 78 k-points) on 16 vCPUs (AMD EPYC), summing to 1.8 min.", "Together these used 3.7 vCPU-hours.", "These runs were for 4 cuts of its faces together."]}}